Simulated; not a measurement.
{"formula": "Ba3Fe2MoO9", "space_group": "P-3m1", "property": "orbital make-up of the electronic states", "method": {"name": "r²SCAN+U (U = 2.5 eV on Fe and 2.7 eV on Mo), with Löwdin's projections of the states", "program": "our DFT code", "known_error": "In our tests on eleven compounds of Cr to Ni, VASP's U, which acts on other orbitals than our DFT code's, gave the d states 1 to 9 points more of the valence edge, in one made the lowest empty state another band's, and moved the d states' centre up by up to 0.4 eV and the anion's p down by up to 0.6 in the five where those were compared, while another choice of orbitals often changes a share by 10 to 60% of itself."}, "notes": ["Our DFT code projects the states on free atoms' orbitals, made orthogonal by Löwdin's method, and our own script averages over energy, so counts and shares are approximate.", "A shell's centre is the mean energy of the middle 80% of its filled states, over all its element's atoms, and its marks are the means around their 10% and 90% points. Its count includes its share of the bonds, so a formally empty shell has one too.", "What a shell has below the lowest energy that is counted, as in the 2s bands of N, O and F, is left out, so its count can be short.", "Energies are from the valence-band top, and states are counted down to −12 eV, or −17 for Ba 5p. A shell may have gaps between its marks, so its centre is a mean and needn't be a level. Weight in a distant band can pull a mark far out, and the centre too.", "The U lowers the filled states of the shell that it acts on and raises the empty ones, so these figures depend on its size.", "The shares of the highest filled and the lowest empty state are means over any states that are degenerate with them. Those within 0.3 eV can differ, since a flatter band nearby can outweigh that state.", "The rest of the states lies in shells that aren't named, such as most elements' outer s, or in no orbital, as between the atoms. Most metals' empty p shells aren't projected on, so their neighbours' counts and shares take in part of that weight.", "The empty d shell of Ba is projected on for the shares, and not for the counts.", "The d shell of Ba is wide enough to take in part of the neighbours' states, so its weight in the filled states can be too high.", "These states are calculated without spin–orbit coupling, which would split Ba 5p.", "The remaining notes are on the crystal's structure and ground state.", "In our tests on oxides, the gap in r²SCAN with a U missed measured ones by 0.5 eV on average, and was about as often too wide as too narrow.", "r²SCAN+U can choose the wrong magnetic order, or give one to a crystal that really has none."], "structure": {"cell": {"a": 5.706, "c": 7.012}, "sites": [["Ba", "1a", 0, 0, 0], ["Ba", "2d", "1/3", "2/3", 0.3296], ["Fe", "2d", "1/3", "2/3", 0.8525], ["Mo", "1b", 0, 0, 0.5], ["O", "3e", 0.5, 0, 0], ["O", "6i", 0.1598, 0.8402, 0.658]], "relaxed_in": "r²SCAN+U (U = 2.5 eV on Fe and 2.7 eV on Mo)", "starting_structure": "a calculated one from the Alexandria database"}, "values": {"filled_shells": {"Ba 5p": {"electrons_per_atom": 5.9, "centre_eV": -10.24, "lower_mark_eV": -10.6, "upper_mark_eV": -8.6}, "Fe 3d": {"electrons_per_atom": 5.7, "centre_eV": -5.13, "lower_mark_eV": -6.3, "upper_mark_eV": -1.2}, "Mo 4d": {"electrons_per_atom": 3.4, "centre_eV": -4.13, "lower_mark_eV": -5.8, "upper_mark_eV": -3.0}, "O 2p": {"electrons_per_atom": 5.1, "centre_eV": -2.01, "lower_mark_eV": -4.8, "upper_mark_eV": -0.4}}, "shares_within_0.3_eV_of_the_valence_band_top_percent": {"O 2p": 88, "Fe 3d": 8, "Ba 5d": 1, "the rest": 3}, "shares_within_0.3_eV_of_the_conduction_band_bottom_percent": {"Mo 4d": 45, "O 2p": 24, "Fe 3d": 23, "Ba 5d": 4, "the rest": 3}, "shares_of_the_highest_filled_state_percent": {"O 2p": 84, "Fe 3d": 12, "Ba 5d": 1, "the rest": 3}, "shares_of_the_lowest_empty_state_percent": {"Mo 4d": 50, "Fe 3d": 21, "O 2p": 19, "Ba 5d": 6, "the rest": 4}}, "ground_state": {"method": "r²SCAN+U", "program": "our DFT code", "energy_above_hull_meV_per_atom": 0, "magnetic_order": "antiferromagnetic"}, "notes_on_the_results": {"notes": ["The highest energy at which Ba 5p holds most of the states is −9.87 eV, and the next band begins 3.40 eV above that."]}, "run_times": {"this_property": ["Our DFT code, r²SCAN+U single point with density of states, 2 runs (15 atoms, 100 k-points, 968-point k-mesh for the density of states, spin-polarised): 56 to 63 s each on 16 vCPUs (AMD EPYC).", "Of these, the runs added for the analysis of the shells (methods run: r²SCAN+U) used 17 vCPU-minutes.", "Of these, the runs added for the analysis of the band edges (methods run: r²SCAN+U) used 15 vCPU-minutes.", "A calculation may also rest on runs that weren't added for it."]}}